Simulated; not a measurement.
{"formula": "Li2PuO4", "space_group": "Pnma", "property": "relaxed structure and formation energy", "method": {"name": "r²SCAN", "program": "dft", "known_error": "On compounds of Pa to Cm in our tests, with or without rVV10, it missed over 50 measured formation enthalpies by 0.07 to 0.08 eV per atom and 147 volumes by 2.2% on average."}, "notes": ["A learned potential took the relaxation's first steps, and DFT finished it. No distortion of lower symmetry was looked for, except any that an order of spins or orbitals brings, so the crystal may be unstable against one.", "The values with spin–orbit coupling rest on a further run, with no atom moved and the spins started along c. All the others leave it out. With Pa to Cm we haven't tested the coupling's effect on the formation energy against measurement, and it can differ much between functionals and between programs.", "The hull is built from a list of measured and predicted phases of these elements, in the same method. Most of those were relaxed by a learned potential and then loosely by DFT, which in a few left the potential's cell as it was.", "In our tests the cohesive energies of Th to Cm missed by up to 1 eV per atom.", "The density takes Pu's mass number as 244.", "A label such as Li1 counts that element's sites, in the structure's order.", "The formation energy is relative to bcc Li, distorted δ-Pu (not its usual form, antiferromagnetic in r²SCAN, unlike the real metal) and O₂ molecules.", "A partly filled 5f shell has several states in r²SCAN, and a calculation can end in one that is up to 0.1 eV per atom above the lowest, with another gap and another ranking of the magnetic orders.", "The moments on plutonium are the spins alone, without the orbital moment, which opposes the spin and is usually as large or larger. The real moments on plutonium, and their order, may be quite different, or they may vanish.", "Plutonium has no stable isotope, so this crystal is radioactive.", "Its two gaps alone don't show whether spin–orbit coupling has inverted the bands.", "r²SCAN can choose the wrong magnetic order, or give one to a crystal that really has none."], "caution": "Some of these results are doubtful; see the notes after them.", "values": {"formation_energy_eV_per_atom": -2.549, "energy_above_hull_meV_per_atom": 0, "cohesive_energy_eV_per_atom": 5.09, "band_gap_eV": 0.53, "gap_is_direct": true, "least_direct_gap_eV": 0.53, "density_g_per_cm3": 6.73, "volume_Å3_per_atom": 11.35, "magnetic_order": "ferromagnetic", "kind_of_order_is_decided_in_this_method": false, "net_moment_μB_per_formula_unit": 2.0, "formation_energy_with_spin_orbit_eV_per_atom": -2.614, "band_gap_with_spin_orbit_eV": 0.49, "dimensions_of_bonding": 3, "is_polar": false, "nearest_neighbours_Å": {"Pu–O": 1.87, "Li–O": 1.89}, "neighbours": {"Li1": "6 O (2 at 2.06, 2 at 2.14 and 2 at 2.30 Å) [LiO₆ octahedron, uneven bonds, angles 81 to 99°]", "Li2": "4 O (1 at 1.89, 1 at 1.94 and 2 at 1.95 Å) [LiO₄ tetrahedron, angles 94 to 125°]", "Pu": "6 O (2 at 1.87 to 1.88 and 4 at 2.17 to 2.18 Å, the nearest two 176° apart) [PuO₆ octahedron, uneven bonds, angles 82 to 93°]", "O1": "1 Pu at 1.88 Å and 3 Li (1 at 1.89 and 2 at 2.06 Å)", "O2": "1 Pu at 1.87 Å and 3 Li (1 at 1.94 and 2 at 2.30 Å)", "O3": "2 Li at 1.95 and 2.14 Å and 2 Pu at 2.17 and 2.18 Å"}, "shortest_distances_of_other_pairs_Å": {"Li–Li": 2.89, "Li–Pu": 2.97, "Pu–Pu": 3.96}, "lowest_mixture_of_other_formulas": [{"formula": "Li5PuO6", "space_group": "C2/m", "share_of_atoms": 0.686, "formation_energy_eV_per_atom": -2.358, "structure_is_from": "Alexandria"}, {"formula": "PuO2", "space_group": "Fm-3m", "share_of_atoms": 0.257, "formation_energy_eV_per_atom": -3.581, "structure_is_from": "the Materials Project"}, {"formula": "O2", "space_group": "C2/m", "share_of_atoms": 0.057, "formation_energy_eV_per_atom": -0.028, "structure_is_from": "the Materials Project"}], "energy_above_that_mixture_meV_per_atom": -10}, "structure": {"cell": {"a": 10.313, "b": 6.011, "c": 5.126}, "sites": [["Li", "4a", 0, 0, 0], ["Li", "4c", 0.0777, 0.25, 0.4546], ["Pu", "4c", 0.2605, 0.25, 0.0083], ["O", "4c", 0.1037, 0.25, 0.8194], ["O", "4c", 0.4094, 0.25, 0.2147], ["O", "8d", 0.1624, 0.0121, 0.2593]], "relaxed_in": "r²SCAN", "before_relaxation": {"source": "a guess, made by putting other elements into another crystal's structure, and relaxing or resizing it with learned potentials", "space_group": "Pnma", "cell": {"a": 10.41, "b": 5.995, "c": 5.073}, "sites": [["Li", "4a", 0, 0, 0], ["Li", "4c", 0.0779, 0.25, 0.4573], ["Pu", "4c", 0.2606, 0.25, 0.0084], ["O", "4c", 0.1031, 0.25, 0.8214], ["O", "4c", 0.4118, 0.25, 0.2115], ["O", "8d", 0.164, 0.0112, 0.2603]]}}, "notes_on_the_results": {"notes": ["Through its 6 O, Li1 shares edges with 4 Li and 2 Pu, and corners with 2 Li (Li–O–Li 112°) and 4 Pu. Through its 4 O, Li2 shares edges with 2 Li and 1 Pu, and corners with 2 Li (Li–O–Li 112°) and 4 Pu. Through its 6 O, Pu shares edges with 3 Li, and corners with 8 Li and 4 Pu (Pu–O–Pu 131°).", "Another structure of this formula, one built by analogy with a form of K₂PuO₄, in space group I4/mmm, lies 52 meV per atom above the crystal.", "The relaxed crystal is itself among the listed phases, one built by analogy with a form of Li₂UO₄.", "The magnetic order is undecided, since the lowest states are too close to rank with confidence.", "The band gap is direct, at Γ. Both edges of the gap belong to the majority spin. r²SCAN puts the filled 5f levels of plutonium too high and the empty ones too low, so the real gap may be much wider than r²SCAN's, as it was by 1.5 to 2 eV in our tests of three dioxides."]}, "run_times": {"relaxation_and_ground_state": ["The learned potential PET-OMat, first guess at the structure, which DFT may not use (28 atoms): 14 s on 4 vCPUs (AMD EPYC).", "r²SCAN single point, 2 runs (28 atoms): 14 s (72 k-points, light settings) and 57 s (36 k-points, spin-polarised) on 4 vCPUs (AMD EPYC).", "r²SCAN single point, 35 runs (spin-polarised): from 21 s (28 atoms, 120 k-points) to 4.8 min (56 atoms, 36 k-points, light settings) on 16 vCPUs, summing to 51 min.", "r²SCAN single point (112 atoms, 32 k-points, spin-polarised, light settings): 11 min on 32 vCPUs (Intel Xeon).", "r²SCAN relaxation (28 atoms, 72 k-points, spin-polarised, 6 steps): 80 s on 16 vCPUs (AMD EPYC).", "r²SCAN single point with band energies, 4 runs (28 atoms, spin-polarised): from 21 s (48 k-points, bands at 18 k-points) to 77 s (120 k-points, bands at 111 k-points) on 16 vCPUs, summing to 3.3 min.", "r²SCAN+SOC single point with band energies, 2 runs (28 atoms, 48 k-points): 5.0 min (bands at 18 k-points) and 22 min (with a search for the band edges over many further k-points) on 16 vCPUs (Intel Xeon).", "Together these used 28 vCPU-hours."]}}